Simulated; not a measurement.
{"formula": "TiNiCuIn", "space_group": "F-43m", "property": "surface energy and work function", "of": {"face": "(1 1 1)", "terminations": ["half a plane of Cu, with In at 0.88 Å beneath it as cut", "half a plane of Cu, with Ti at 0.88 Å beneath it as cut"]}, "method": {"name": "r²SCAN on a slab", "program": "dft", "known_error": "In our r²SCAN tests, work functions were 0.2 eV too low on average and up to 0.7 (37 faces of 16 crystals), and five elements' mean surface energies within 21% of measurement; compounds' are untested."}, "notes": ["The slab has no spin, so any moment that Ni would take up at the face is left out.", "The surface stress is rough: in our test on one face of a metal, it went from 0.8 to 1.9 N/m with the mesh and the thickness.", "The cut leaves half of one plane on each side, and a face that ends in a whole plane can have very different values.", "The cut breaks 18.5 Ni–Cu (3.06 Å), 18.5 Ti–In (3.06 Å), 12.3 Cu–In (2.65 Å), 12.3 Ti–Cu (2.65 Å), 6.2 Ni–In (2.65 Å) and 6.2 Ti–Ni (2.65 Å) bonds per nm², for the two new faces together.", "The slab's two sides differ, so its energy and stress are their means, and any pair of numbers is in the order of the terminations.", "The slab is bare and stoichiometric. A learned potential (PET-OMat) chose its cut and starting positions, from which r²SCAN relaxed it, with its middle held. A reconstruction may have been missed, and no other thickness was tried."], "values": {"mean_surface_energy_J_per_m2": 1.87, "work_function_eV": [3.94, 4.1], "mean_tensile_surface_stress_averaged_over_directions_N_per_m": 2.4, "outer_atoms_move_out_from_slab_middle_A": [{"Cu": -0.28}, {"Cu": -0.26}]}, "structure": {"cell": {"a": 6.126}, "sites": [["Ti", "4a", 0, 0, 0], ["Ni", "4c", 0.25, 0.25, 0.25], ["Cu", "4d", 0.75, 0.75, 0.75], ["In", "4b", 0.5, 0.5, 0.5]], "relaxed_in": "r²SCAN", "starting_structure": "a calculated one from the Open Quantum Materials Database", "slab": {"atoms": 32, "thickness_A": 14.1, "surface_cell": {"a": 4.33, "b": 7.5, "gamma": 90.0}}}, "ground_state": {"method": "r²SCAN", "program": "dft", "energy_above_hull_meV_per_atom": 12, "magnetic_order": "none"}, "notes_on_the_results": {"notes": ["Another cut of this face gives 1.84 J/m², as the mean of its two sides."]}, "run_times": {"this_property": ["The learned potential PET-OMat, first guess at the structure, which DFT may not use (4 atoms): 9 s on 4 vCPUs (AMD EPYC).", "The learned potential PET-OMat, screening and relaxations of candidate slabs, 3 runs (at most 112 atoms): from 36 s (1 face) to 1.7 min (8 faces) on 16 vCPUs (AMD EPYC), summing to 3.1 min.", "r²SCAN relaxation in a fixed cell, 6 runs (cell with vacuum): from 24 s (16 atoms, 81 k-points, 4 steps) to 3.4 min (40 atoms, 45 k-points, 6 steps) on 16 vCPUs (Intel Xeon), summing to 11 min.", "r²SCAN single point, 7 runs: from 41 s (20 atoms, 169 k-points, cell with vacuum) to 3.2 min (40 atoms, 91 k-points, cell with vacuum) on 16 vCPUs (Intel Xeon), summing to 13 min.", "r²SCAN single point, 5 runs: from 53 s (16 atoms, 169 k-points, cell with vacuum) to 2.0 min (4 atoms, 3,510 k-points) on 4 vCPUs (Intel Xeon), summing to 6.5 min.", "Together these used 7.8 vCPU-hours.", "These runs were for 6 cuts of its faces together."]}}